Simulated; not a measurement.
{"material": "amorphous SiO₂/largely crystalline HfO₂ with an oxide layer of 75% Al and 25% Ge", "family": "dipole layers between amorphous silica and largely crystalline hafnia", "design": {"dopant": "Ge", "codopant": "Al", "share": 75}, "added_cations_1e14_per_cm2": {"Al": 5.44, "Ge": 1.81}, "method": "Learned potentials made this structure. NEP89 quenched the two films, and PET-MAD relaxed them, and then, with every mass set to 25 u, melted the middle of the stack at 5000 K, held it at 3200 K for 4.5 ps, cooled it to 1400 K in 9 ps and then to 100 K, and relaxed it. r²SCAN at 500 eV (PAW, Γ point, dipole correction) then relaxed it for up to 12 steps, towards 0.12 eV/Å. Atoms tagged 0 stayed where the potentials put them, and those tagged 2 moved as one body. The undoped stacks' and crystalline oxides' values were calculated beforehand in the DFT code, with the same PAW files. A threshold shift is the vacuum step of a blank, which is the same stack with a layer of HfO₂, less this stack's.", "check_against_measurements": "This method missed its check: for six elements, differences between mean shifts were 0.32 V off, where 0.25 was allowed and predicting no change gives 0.44. That supports a large change's direction, and not its size. The other quantities are unchecked. Measured with Al alone, in other stacks: +40 mV for each 10¹⁴/cm² (Suarez-Segovia et al., IEEE Electron Device Letters), and +0.12 V for 0.56 nm of its oxide (Zheng et al., IEEE Transactions on Electron Devices, 2022). No measured shift was compared for Ge.", "limits": "There is no silicon channel, gate metal or fixed charge, and the layer was put at the interface by hand. The potentials have no explicit long-range electrostatics. PET-MAD's energies favour large dipoles more than r²SCAN's do, so it probably exaggerates differences between layers. The slab's free faces can set its gap. The melt's height is fixed by an assumed volume for each oxide, which the added thickness mostly repeats.", "note": "This is one small glass. Its step scatters from glass to glass by 0.6 to 1.2 V, depending on the layer, so only the mean of many is a prediction. A state's shares are as the DFT code divides it among the atoms, and another division would give other shares.", "zero_of_the_shifts": "The blank only adds HfO₂ to HfO₂, which should shift nothing, yet its vacuum step lies 0.26 ± 0.05 V from that of the stack with no layer, for an unknown cause. So the zero of these shifts is unsure by about that much, and those from the blank were mostly more negative than the measured ones.", "threshold_shift_of_all_cells_V": {"mean": 0.224, "standard_error": 0.083, "cells": 125, "mean_from_the_stack_with_no_layer": 0.476}, "r2SCAN": {"vacuum_step_hafnia_less_silica_eV": -2.827, "slab_gap_eV": 3.461, "highest_filled_state_shares": {"Si": 0.02, "O": 0.96, "Hf": 0.0, "Ge": 0.01, "Al": 0.01}, "lowest_empty_state_shares": {"Si": 0.0, "O": 0.4, "Hf": 0.6, "Ge": 0.0, "Al": 0.0}, "threshold_shift_V": 0.995, "largest_force_left_eV_per_angstrom": 0.059, "dopants": {"Al": {"effective_coordination_number": 4.19, "oxygen_bond_angstrom": 1.789, "share_of_its_oxygens_on_Si": 0.45, "share_of_its_oxygens_on_Hf": 0.59}, "Ge": {"effective_coordination_number": 3.83, "oxygen_bond_angstrom": 1.739, "share_of_its_oxygens_on_Si": 0.62, "share_of_its_oxygens_on_Hf": 0.12}}, "Si_O_Si_bridges": 38, "oxygens_on_one_Si": 21, "O_O_bonds": 0}, "structure_from_the_learned_potentials": {"cell_angstrom": [10.5, 10.5, 29.0], "elements": "Si O O O O Si O Si O O O O O O O O Si O O O O Si Si O Si Si Si Si O O O O O O O O O Si O O O Si Si O O O Si O Si Si Si Si O O Si O O O O O O O Si Si O O Si Si O Si O O Hf O O O Hf O O Hf O Hf Hf Hf O O O Hf Hf Hf O O O O O O O O O O O Hf O Hf Hf O O O Hf Hf O Hf O Hf O O O O O Hf Hf O O O O O Hf O O O O Hf Hf O Hf O O O O O O O Hf Hf Ge O O O O O O O O Al Al Al O O Al O Al O Al O Ge", "tags": "111110011001101000000000011101110111111111001001100110110110101100000001212111111121211212121212122122221121111111212222212221112212211122221222111111111111111111111", "positions_angstrom": [[2.624, 9.577, 11.058], [6.319, 4.073, 11.769], [5.899, 8.943, 14.241], [2.46, 7.988, 10.839], [4.031, 10.272, 10.625], [8.188, 0.898, 6.988], [1.486, 5.811, 5.339], [4.084, 4.051, 15.918], [0.454, 6.918, 12.228], [5.612, 6.841, 7.335], [10.018, 4.666, 8.598], [8.491, 3.566, 10.181], [0.752, 4.085, 14.428], [2.063, 1.444, 7.959], [8.678, 9.165, 10.593], [3.98, 1.221, 6.01], [5.26, 0.381, 6.581], [0.76, 6.857, 7.654], [5.217, 0.581, 8.181], [10.128, 4.132, 6.091], [8.543, 2.496, 7.314], [6.962, 6.324, 8.134], [1.515, 7.2, 6.248], [6.756, 0.891, 6.175], [4.861, 9.972, 9.289], [1.843, 6.571, 11.36], [9.531, 2.418, 10.723], [7.818, 3.077, 14.62], [9.312, 0.175, 6.013], [4.433, 3.821, 14.25], [7.988, 5.745, 11.732], [2.863, 5.812, 12.327], [3.102, 7.544, 6.461], [10.438, 10.345, 11.99], [5.689, 6.242, 13.241], [4.722, 2.13, 15.88], [6.253, 9.419, 9.872], [0.208, 2.779, 13.636], [1.621, 10.362, 10.089], [10.454, 1.778, 9.506], [6.63, 5.42, 9.443], [6.858, 5.251, 12.85], [1.259, 4.335, 6.052], [4.125, 8.691, 8.596], [1.462, 5.745, 9.992], [7.865, 5.227, 7.268], [2.407, 1.551, 6.328], [10.337, 6.647, 14.958], [10.142, 7.425, 13.496], [0.943, 5.465, 8.475], [9.067, 4.085, 7.347], [7.727, 9.16, 9.3], [7.592, 4.615, 14.158], [0.387, 9.993, 7.878], [8.884, 10.338, 11.71], [3.519, 7.83, 14.116], [1.448, 0.438, 5.632], [8.46, 1.272, 11.11], [0.269, 3.862, 17.515], [7.754, 7.709, 8.566], [10.44, 2.944, 11.99], [8.077, 10.421, 8.333], [7.393, 4.649, 10.656], [7.362, 6.006, 18.934], [0.643, 8.482, 5.695], [5.111, 9.277, 6.256], [0.287, 9.986, 6.254], [4.492, 8.036, 7.139], [2.027, 2.975, 5.595], [0.948, 0.635, 8.879], [1.867, 4.512, 7.555], [6.88, 7.433, 18.253], [8.394, 9.604, 22.123], [1.094, 1.461, 13.963], [4.513, 9.597, 23.609], [6.129, 0.531, 17.613], [10.016, 0.879, 19.523], [8.29, 9.117, 15.836], [8.027, 10.247, 13.073], [4.972, 7.754, 19.529], [6.048, 9.527, 19.583], [10.297, 7.873, 19.681], [0.559, 0.842, 23.22], [3.128, 7.627, 16.064], [7.279, 0.855, 21.84], [9.413, 8.197, 17.915], [8.628, 0.77, 18.014], [5.811, 0.85, 23.233], [10.217, 8.273, 16.066], [3.151, 6.088, 22.129], [3.518, 0.827, 17.969], [1.704, 9.59, 23.647], [8.585, 6.301, 19.982], [4.514, 6.092, 23.611], [2.604, 4.419, 18.738], [1.706, 6.087, 23.648], [2.562, 3.498, 16.337], [6.959, 6.104, 23.661], [1.709, 2.589, 23.647], [5.94, 5.778, 19.698], [4.564, 4.347, 21.646], [0.562, 7.84, 23.224], [4.56, 0.845, 21.648], [0.561, 4.34, 23.223], [1.993, 2.58, 18.205], [6.748, 2.133, 13.866], [4.516, 2.599, 23.602], [5.856, 2.579, 19.357], [7.391, 2.419, 18.036], [2.134, 9.696, 18.419], [3.492, 6.254, 19.936], [4.861, 0.774, 19.569], [3.408, 2.424, 19.929], [9.889, 4.246, 19.359], [9.806, 0.854, 21.636], [0.622, 2.646, 19.749], [9.811, 7.849, 21.64], [4.564, 7.84, 21.651], [9.764, 9.604, 23.594], [5.81, 4.35, 23.235], [8.397, 6.103, 22.129], [3.519, 9.612, 19.98], [7.282, 7.852, 21.843], [6.959, 2.601, 23.655], [6.956, 9.601, 23.652], [0.706, 9.75, 19.899], [4.491, 4.257, 19.39], [8.666, 9.55, 19.948], [2.033, 0.84, 21.832], [9.765, 6.098, 23.602], [0.93, 0.822, 17.979], [8.395, 2.604, 22.125], [3.15, 9.591, 22.13], [0.512, 5.876, 19.63], [7.616, 9.45, 18.158], [3.92, 9.741, 15.731], [9.808, 4.352, 21.64], [2.037, 7.839, 21.839], [7.281, 4.357, 21.845], [2.033, 4.34, 21.834], [8.597, 2.577, 19.848], [9.767, 2.6, 23.596], [5.812, 7.847, 23.238], [3.149, 2.592, 22.125], [7.582, 8.978, 14.146], [4.032, 8.026, 17.81], [2.535, 9.799, 12.682], [1.691, 6.18, 16.861], [1.544, 8.932, 16.538], [7.964, 4.619, 18.31], [1.636, 7.814, 18.861], [0.234, 8.913, 14.131], [4.418, 0.742, 13.423], [2.045, 6.096, 18.715], [4.012, 6.124, 13.605], [1.116, 4.61, 16.052], [9.243, 2.473, 14.265], [7.59, 2.952, 16.216], [4.638, 0.554, 16.587], [3.806, 5.707, 15.44], [0.984, 10.37, 13.32], [8.532, 7.643, 13.439], [4.237, 9.547, 13.944], [4.888, 4.268, 17.365], [5.046, 2.151, 14.091]]}, "structure_after_r2SCAN": {"cell_angstrom": [10.5, 10.5, 29.0], "elements": "Si O O O O Si O Si O O O O O O O O Si O O O O Si Si O Si Si Si Si O O O O O O O O O Si O O O Si Si O O O Si O Si Si Si Si O O Si O O O O O O O Si Si O O Si Si O Si O O Hf O O O Hf O O Hf O Hf Hf Hf O O O Hf Hf Hf O O O O O O O O O O O Hf O Hf Hf O O O Hf Hf O Hf O Hf O O O O O Hf Hf O O O O O Hf O O O O Hf Hf O Hf O O O O O O O Hf Hf Ge O O O O O O O O Al Al Al O O Al O Al O Al O Ge", "tags": "111110011001101000000000011101110111111111001001100110110110101100000001212111111121211212121212122122221121111111212222212221112212211122221222111111111111111111111", "positions_angstrom": [[2.597, 9.518, 11.016], [6.234, 4.005, 11.698], [5.689, 8.863, 13.98], [2.475, 7.923, 10.838], [4.001, 10.233, 10.625], [8.188, 0.898, 6.988], [1.486, 5.811, 5.339], [3.849, 3.896, 15.84], [0.375, 6.928, 12.154], [5.612, 6.841, 7.335], [10.018, 4.666, 8.598], [8.436, 3.565, 10.118], [0.498, 4.046, 14.369], [2.063, 1.444, 7.959], [8.661, 9.15, 10.586], [3.98, 1.221, 6.01], [5.26, 0.381, 6.581], [0.76, 6.857, 7.654], [5.217, 0.581, 8.181], [10.128, 4.132, 6.091], [8.543, 2.496, 7.314], [6.962, 6.324, 8.134], [1.515, 7.2, 6.248], [6.756, 0.891, 6.175], [4.861, 9.972, 9.289], [1.789, 6.53, 11.346], [9.451, 2.394, 10.658], [7.661, 2.924, 14.536], [9.312, 0.175, 6.013], [4.206, 3.734, 14.155], [7.903, 5.672, 11.752], [2.739, 5.691, 12.312], [3.102, 7.544, 6.461], [10.332, 10.481, 11.946], [5.574, 6.101, 13.259], [4.494, 2.063, 15.782], [6.25, 9.424, 9.883], [0.045, 2.707, 13.581], [1.577, 10.318, 10.091], [10.428, 1.76, 9.493], [6.592, 5.436, 9.439], [6.751, 5.142, 12.821], [1.259, 4.335, 6.052], [4.125, 8.691, 8.596], [1.443, 5.712, 9.988], [7.865, 5.227, 7.268], [2.407, 1.551, 6.328], [10.169, 6.662, 14.85], [10.0, 7.432, 13.377], [0.943, 5.465, 8.475], [9.067, 4.085, 7.347], [7.716, 9.159, 9.284], [7.477, 4.479, 14.122], [0.387, 9.993, 7.878], [8.787, 10.369, 11.654], [3.347, 7.679, 14.046], [1.448, 0.438, 5.632], [8.336, 1.277, 11.017], [-0.008, 3.74, 17.409], [7.754, 7.709, 8.566], [10.314, 2.918, 11.954], [8.077, 10.421, 8.333], [7.33, 4.615, 10.621], [7.036, 5.866, 18.799], [0.643, 8.482, 5.695], [5.111, 9.277, 6.256], [0.287, 9.986, 6.254], [4.492, 8.036, 7.139], [2.027, 2.975, 5.595], [0.948, 0.635, 8.879], [1.867, 4.512, 7.555], [6.571, 7.292, 18.114], [8.069, 9.458, 21.998], [1.002, 1.445, 13.95], [4.188, 9.451, 23.484], [5.799, 0.421, 17.502], [9.693, 0.734, 19.399], [7.978, 9.089, 15.713], [7.908, 10.254, 13.003], [4.662, 7.622, 19.409], [5.736, 9.392, 19.458], [9.968, 7.732, 19.545], [0.234, 0.697, 23.095], [2.85, 7.491, 15.954], [6.954, 0.709, 21.715], [9.115, 8.089, 17.769], [8.298, 0.631, 17.912], [5.486, 0.704, 23.108], [9.912, 8.277, 15.92], [2.826, 5.942, 22.004], [3.198, 0.702, 17.831], [1.379, 9.444, 23.522], [8.255, 6.166, 19.854], [4.188, 5.946, 23.486], [2.307, 4.269, 18.665], [1.381, 5.942, 23.523], [2.315, 3.359, 16.255], [6.634, 5.958, 23.536], [1.384, 2.443, 23.522], [5.626, 5.65, 19.591], [4.238, 4.202, 21.52], [0.236, 7.695, 23.099], [4.234, 0.699, 21.523], [0.236, 4.195, 23.098], [1.681, 2.433, 18.101], [6.552, 2.044, 13.76], [4.191, 2.454, 23.477], [5.536, 2.428, 19.295], [7.05, 2.274, 17.925], [1.815, 9.544, 18.316], [3.174, 6.129, 19.824], [4.541, 0.631, 19.44], [3.075, 2.261, 19.815], [9.566, 4.107, 19.226], [9.481, 0.709, 21.511], [0.291, 2.51, 19.631], [9.486, 7.703, 21.515], [4.239, 7.694, 21.526], [9.439, 9.458, 23.469], [5.485, 4.204, 23.11], [8.072, 5.958, 22.004], [3.206, 9.475, 19.868], [6.956, 7.706, 21.718], [6.634, 2.456, 23.53], [6.631, 9.456, 23.528], [0.38, 9.605, 19.788], [4.192, 4.11, 19.292], [8.345, 9.396, 19.825], [1.708, 0.694, 21.707], [9.44, 5.952, 23.477], [0.607, 0.679, 17.875], [8.07, 2.459, 22.0], [2.824, 9.445, 22.005], [0.188, 5.726, 19.502], [7.3, 9.316, 18.024], [3.672, 9.619, 15.607], [9.483, 4.206, 21.514], [1.712, 7.693, 21.714], [6.956, 4.211, 21.72], [1.708, 4.194, 21.709], [8.269, 2.432, 19.732], [9.442, 2.454, 23.471], [5.487, 7.702, 23.113], [2.824, 2.446, 22.0], [7.367, 8.956, 13.986], [3.725, 7.925, 17.706], [2.412, 9.711, 12.646], [1.467, 6.028, 16.783], [1.265, 8.806, 16.449], [7.635, 4.475, 18.19], [1.319, 7.669, 18.772], [0.054, 8.929, 14.017], [4.206, 0.668, 13.374], [1.74, 5.954, 18.617], [3.887, 5.965, 13.587], [0.889, 4.49, 15.991], [9.082, 2.306, 14.182], [7.397, 2.765, 16.12], [4.322, 0.468, 16.451], [3.606, 5.573, 15.408], [0.879, 10.372, 13.256], [8.388, 7.645, 13.33], [4.014, 9.437, 13.83], [4.645, 4.1, 17.3], [4.854, 2.083, 13.982]]}, "run_times": ["melt and quench of 2 cells with the learned potential PET-MAD, 64 runs (165 atoms): 2,256 to 6,742 s each on 4 vCPUs (AMD EPYC, Intel Xeon).", "r²SCAN relaxation, 128 runs (165 atoms): 96 to 715 s each on 16 vCPUs (AMD EPYC, Intel Xeon).", "HSE06 single point, 4 runs (165 atoms): 383 to 537 s each on 16 vCPUs (AMD EPYC)."]}